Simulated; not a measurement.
{"formula": "Ca3Ce2PuN6", "space_group": "C2/m", "property": "electric field gradients and quadrupole couplings", "method": {"name": "r²SCAN", "program": "dft", "known_error": "In our tests on 74 crystals, none a known magnet or with a U, 83 quadrupole couplings lay typically 10% from the measured ones, but small ones can be far off, and in four salts with nearly degenerate d orbitals Fe's Mössbauer splittings were mostly 1.6 to 3 times too large."}, "notes": ["The gradients are for atoms at rest. Vzz is the tensor's principal value of largest size. A coupling is the size of eQVzz/h, for the isotope's tabulated quadrupole moment Q (Stone, IAEA, INDC(NDS)-0833, 2021). A site's number counts its element's sites in the structure's order.", "Spin–orbit coupling is left out, which can move the gradients at and beside Ce and Pu. In our tests it moved some heavy elements' by next to nothing, and Bi's in Bi₂Se₃ by over half.", "The gradients are those of the magnetic state, whose order, uneven filling of the orbitals or slight distortion can give a site a gradient or an asymmetry that the structure's symmetry forbids. Where it makes a site's atoms differ, the largest is given. An NQR line leaves out the hyperfine field of that order, which would split it.", "The remaining notes are on the crystal's structure and ground state.", "A partly filled 5f shell has several states in r²SCAN, and a calculation can end in one that is up to 0.1 eV per atom above the lowest, with another gap and another ranking of the magnetic orders.", "r²SCAN puts the filled 5f levels of plutonium too high and the empty ones too low, so the real gap may be much wider than r²SCAN's.", "With spin–orbit coupling a gap in r²SCAN is usually too narrow, so it needn't be nearer the real one than the gap without.", "r²SCAN can choose the wrong magnetic order, or give one to a crystal that really has none."], "caution": "Some of these results are doubtful; see the notes after them.", "values": {"sites": {"Ca1": {"Vzz_1e21_V_per_m2": -1.5, "asymmetry": 0.99, "isotope": "43Ca", "quadrupole_coupling_size_MHz": 1.48, "highest_NQR_line_MHz": 0.283}, "Ca2": {"Vzz_1e21_V_per_m2": -1.27, "asymmetry": 0.15, "isotope": "43Ca", "quadrupole_coupling_size_MHz": 1.26, "highest_NQR_line_MHz": 0.269}, "Ce": {"Vzz_1e21_V_per_m2": null}, "Pu": {"Vzz_1e21_V_per_m2": null}, "N1": {"Vzz_1e21_V_per_m2": 0.61, "asymmetry": 0.55, "Vzz_axis": "at 43° to its shortest bond (to Pu)", "isotope": "14N", "quadrupole_coupling_size_MHz": 0.302, "highest_NQR_line_MHz": 0.268}, "N2": {"Vzz_1e21_V_per_m2": 0.88, "asymmetry": 0.19, "Vzz_axis": "at 43° to its shortest bond (to Pu)", "isotope": "14N", "quadrupole_coupling_size_MHz": 0.435, "highest_NQR_line_MHz": 0.347}}}, "structure": {"cell": {"a": 6.14, "b": 10.638, "c": 6.046, "beta": 109.64}, "sites": [["Ca", "2a", 0, 0, 0], ["Ca", "4g", 0, 0.3334, 0], ["Ce", "4h", 0, 0.1678, 0.5], ["Pu", "2d", 0, 0.5, 0.5], ["N", "4i", 0.2489, 0, 0.7179], ["N", "8j", 0.2395, 0.3353, 0.7228]], "relaxed_in": "r²SCAN", "starting_structure": "a calculated one from the Alexandria database"}, "ground_state": {"method": "r²SCAN", "program": "dft", "energy_above_hull_meV_per_atom": 0, "magnetic_order": "ferromagnetic", "kind_of_order_is_decided_in_this_method": false}, "notes_on_the_results": {"notes": ["In 10²¹ V/m², Vzz comes out as +15.1 (asymmetry 0.13) at Ce and +31.3 (asymmetry 0.21) at Pu. That isn't given as a value, since the f shell may be partly filled, and this calculation can't be relied on for which of its orbitals are filled.", "By Löwdin's projections, N1's p orbital along the axis of Vzz holds 1.37 electrons, and the two across it 1.37 each on average; N2's p orbital along the axis of Vzz holds 1.37 electrons, and the two across it 1.38 each on average. These counts move charge from anions to cations, so they compare only between sites with like neighbours, and to about 0.03 electron. In our tests an imbalance of under 0.2 electron followed the gradient poorly.", "Where the asymmetry is near 1, Vzz's sign and axis say little.", "The remaining notes are on the crystal's structure and ground state.", "The ground state's moments on plutonium are the spins alone, without the orbital moments that spin–orbit coupling brings. The real moments on plutonium, and their order, may be quite different, or they may vanish.", "The magnetic order is undecided, since the lowest states are too close to rank with confidence.", "The gap depends on the order: in r²SCAN and on the same k-points, another state, with opposed spins and no net moment, has a gap that is 0.08 eV wider."]}, "run_times": {"this_property": ["r²SCAN single point with electric field gradients (12 atoms, 6×6×6 k-mesh, spin-polarised): 58 s on 16 vCPUs (Intel Xeon).", "r²SCAN single point (12 atoms, 6×6×6 k-mesh, spin-polarised): 33 s on 16 vCPUs (AMD EPYC).", "Together these used 24 vCPU-minutes."]}}